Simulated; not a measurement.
{"formula": "RbAgCu2Cl4", "space_group": "I222", "property": "refractive index and optical absorption", "method": {"name": "r²SCAN+rVV10 by independent particles, moved to HSE06's gap, without excitons, local fields, phonons or spin–orbit coupling", "program": "dft", "known_error": "In our tests on 54 crystals with direct gaps over 1.2 eV, it missed the refractive index measured below the gap by 3% on average, while Abbe numbers were about a quarter too high, and absorption near the edge was often only half the measured."}, "notes": ["The onsets share the error of HSE06's gap. In our tests on 80 compounds of Cu or Ag, HSE06 missed the measured gap by 0.35 eV on average, and was usually too narrow.", "The remaining notes are on the crystal's structure and ground state.", "r²SCAN binds monovalent Cu in halides too weakly against divalent Cu and the metal, by 0.3 to 0.5 eV for each Cu atom in our tests against measurement. So it makes the real CuCl, CuBr and CuI unstable, and halides with less Cu too stable.", "r²SCAN+rVV10 puts Cu's and Ag's filled d levels too high, so such a compound's gap is typically 1 to 2 eV too narrow, and can close."], "values": {"refractive_index_at_long_wavelengths": 1.82, "electronic_permittivity": 3.3, "refractive_index_at_589_nm": 1.86, "refractive_index_at_589_nm_by_polarisation": {"along a": 1.88, "along b": 1.84, "along c": 1.85}, "birefringence_at_long_wavelengths": 0.038, "birefringence_at_589_nm": 0.04, "abbe_number": 28, "onset_of_direct_absorption_at_1_per_μm_eV": 4.37, "onset_above_band_gap_eV": 1.08, "onset_of_direct_absorption_at_10_per_μm_eV": 4.89, "direct_absorption_at_589_nm_per_μm": 0, "efficiency_of_an_ideal_solar_cell_0.5_μm_thick_by_direct_absorption_percent": 0.0}, "structure": {"cell": {"a": 6.64, "b": 7.596, "c": 7.908}, "sites": [["Rb", "2a", 0, 0, 0], ["Ag", "2c", 0, 0, 0.5], ["Cu", "4j", 0, 0.5, 0.1637], ["Cl", "8k", 0.2465, 0.3214, 0.8152]], "relaxed_in": "r²SCAN+rVV10", "starting_structure": "a calculated one from the Alexandria database"}, "ground_state": {"method": "r²SCAN+rVV10", "program": "dft", "energy_above_hull_meV_per_atom": 43, "magnetic_order": "none"}, "notes_on_the_results": {"notes": ["Every transition is moved up by 1.39 eV, which makes the least direct gap 4.15 eV, as in HSE06. The band gap in HSE06 is 3.29 eV, and without phonons nothing is absorbed between the two.", "The transition across r²SCAN+rVV10's least direct gap, at Γ, is weak: its Kane energy 2|p|²/m is 0.02 eV, as a mean over polarisations (0.00 along a, 0.00 along b and 0.06 along c). The first transition at that point whose mean Kane energy is 1 eV or more lies 1.47 eV higher.", "Some polarisation reaches 1 per μm at 4.28 eV, and at 4.51 eV all of them do, a spread of 0.23 eV. By axis, it is first reached at 4.51 eV along a, 4.44 eV along b and 4.28 eV along c.", "Up to 11 eV, the mean ε₂, smoothed by 0.1 eV, has 5 peaks, of which the lowest in energy and the most prominent are 2.7 at 5.1 eV, 2.4 at 6.0 eV, 2.8 at 7.8 eV and 3.7 at 9.8 eV."]}, "run_times": {"this_property": ["HSE06 single point with band energies (8 atoms, 45 k-points, bands at 5 k-points): 16 s on 16 vCPUs (AMD EPYC).", "r²SCAN+rVV10 single point with independent-particle optics (8 atoms, 96 k-points, 48-point k-mesh for the optics, 84 bands, k·p interpolation between the k-points): 74 s on 4 vCPUs (Intel Xeon).", "r²SCAN+rVV10 single point with independent-particle optics (8 atoms, 96 k-points, 1 k-point for the optics, 17 empty bands): 19 s on 4 vCPUs (AMD EPYC).", "Together these used 10 vCPU-minutes."]}}